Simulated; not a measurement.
{"formula": "Ti3Zn2Ga", "space_group": "Cmmm", "property": "plasma frequency and Fermi velocity", "method": {"name": "r²SCAN", "program": "The DFT code and BoltzTraP2 26.3.1", "known_error": "In our tests on 28 metals, its plasma frequencies missed the measured ones by 13% in the median and were mostly too high, most of all in the magnets Fe and FeSn, at 1.7 and 2.6 times the measured."}, "notes": ["BoltzTraP2 interpolated the bands from 1254 irreducible k-points. The sums over the Fermi surface are at 300 K, without spin–orbit coupling. The plasma frequency is Drude's, unscreened. All electrons are taken to have one mean free path λ, which isn't calculated. Correlations that make electrons heavier are left out.", "These are the figures of the magnetic order that is given, and can change much with that order.", "The remaining notes are on the crystal's structure and ground state.", "r²SCAN can give a metal moments that are too large, or that the real one lacks, and can choose the wrong order."], "structure": {"cell": {"a": 3.981, "b": 11.938, "c": 3.905}, "sites": [["Ti", "2a", 0, 0, 0], ["Ti", "4i", 0, 0.3331, 0], ["Zn", "4j", 0, 0.1682, 0.5], ["Ga", "2c", 0.5, 0, 0.5]], "relaxed_in": "r²SCAN", "starting_structure": "a calculated one from the Alexandria database"}, "values": {"plasma_frequency_eV": 3.98, "rms_fermi_velocity_1e5_m_per_s": 4.63, "resistivity_times_mean_free_path_1e-16_ohm_m2": 15.0, "lowest_plasma_frequency_eV": 2.9, "highest_plasma_frequency_eV": 4.68, "resistivity_times_mean_free_path_along_best_axis_1e-16_ohm_m2": 11.1, "resistivity_times_mean_free_path_along_worst_axis_1e-16_ohm_m2": 23.4}, "ground_state": {"method": "r²SCAN", "program": "dft", "energy_above_hull_meV_per_atom": 12, "magnetic_order": "antiferromagnetic"}, "notes_on_the_results": {"notes": ["The plasma frequency is 4.68 eV along a, 4.15 along b and 2.90 along c, with a root mean square of 3.98. On their own k-mesh, these sums have 0.44 states per eV and atom at the Fermi level.", "The resistivity times λ is 11.1 × 10⁻¹⁶ Ω m² along a, 14.9 along b and 23.4 along c, with a harmonic mean of 15.0."]}, "run_times": {"this_property": ["r²SCAN single point with band energies, 8 runs (12 atoms, 540 k-points, spin-polarised): from 22 s (bands at 81 k-points) to 57 s (bands at 320 k-points) on 16 vCPUs, summing to 5.3 min.", "BoltzTraP2, band interpolation and Boltzmann transport, 4 runs (12 atoms, 16 bands): from 8 s (81 irreducible k-points) to 15 s (1,254 irreducible k-points) on 4 vCPUs (AMD EPYC), summing to 40 s.", "Together these used 87 vCPU-minutes."]}}